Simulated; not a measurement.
{"formula": "RbYAuTe3", "space_group": "Cmcm", "property": "optical response and colour of a metal", "method": {"name": "r²SCAN+rVV10", "program": "dft", "known_error": "In our tests on 21 metals, its reflectance near 633 nm missed the measured one by 4 percentage points in the median, but by 19 to 28 in copper, TiN and AuAl₂, and in an earlier test by 38 in VN."}, "notes": ["The spectrum is that of independent particles, without local fields or spin–orbit coupling. The free electrons' damping isn't calculated, but taken as 0.1 eV. The transitions between bands are smeared by 0.1 eV, and their lifetimes, which would smooth peaks and dips, are left out.", "A reflectance is a flat surface's at normal incidence, and the colour is that of its mirror reflection in daylight. They and ε are means over polarisations. The film is free-standing and has that mean ε, and the sunlight is AM1.5G. The sphere is far smaller than the wavelength, and a value for a range is a mean over photon energy. The dip is the lowest clear local minimum from 390 to 750 nm, and its place is only rough.", "The lowest plasmon is taken as the first energy at which ε₁ rises through zero with an ε₂ under 2, or under 5 if that zero is sharp. The strongest peak of energy loss can lie far higher. Over 8 eV ε₁ often grazes zero, so the plasmon can be many eV wide, and another zero could have counted. Its energy hasn't been tested against measurement."], "structure": {"cell": {"a": 4.22, "b": 16.65, "c": 11.272}, "sites": [["Rb", "4c", 0, 0.2454, 0.25], ["Y", "4a", 0, 0, 0], ["Au", "4c", 0, 0.5346, 0.25], ["Te", "4c", 0, 0.9263, 0.25], ["Te", "8f", 0, 0.3705, 0.5514]], "relaxed_in": "r²SCAN+rVV10", "starting_structure": "a calculated one from the Open Quantum Materials Database"}, "values": {"unscreened_plasma_energy_of_free_electrons_eV": 2.14, "least_unscreened_plasma_energy_over_polarisations_eV": 0.36, "polarisation_of_plasmon_and_onset": "along a", "lowest_plasmon_eV": 12.78, "interband_onset_eV": null, "reflectance_percent": {"450 nm": 28, "550 nm": 20, "633 nm": 16, "650 nm": 15}, "permittivity_at_633_nm": {"ε1": 5.3, "ε2": 1.5}, "dip_in_reflectance": {"wavelength_nm": 680, "reflectance_percent": 14}, "interband_ε2": {"0.5 eV": 15, "0.75 eV": 12, "1 eV": 4.9, "1.25 eV": 4.1, "1.5 eV": 1.8, "2 eV": 1.5, "3 eV": 5.1, "5 eV": 5.8}, "colour_CIELAB": {"L*": 52, "a*": -2, "b*": -13, "C*": 13}, "sunlight_absorbed_by_an_opaque_piece_percent": 70, "daylight_through_a_10_nm_film_percent": 79, "width_of_hyperbolic_range_eV": 0.44, "absorption_of_a_small_sphere_in_water_um2_per_um3": {"400 to 700 nm": 4.9, "700 to 1350 nm": 14}, "mean_interband_ε2_from_800_to_2500_nm": 6.8}, "ground_state": {"method": "r²SCAN+rVV10", "program": "dft", "energy_above_hull_meV_per_atom": 65, "magnetic_order": "none"}, "notes_on_the_results": {"notes": ["The free electrons' plasma energy is 2.14 eV (2.7 along a, 0.4 along b and 2.5 along c). The plasmon is given for light polarised along a, where the crystal conducts best. That polarisation's ε₁ first rises through zero at 1.51 eV, but with an ε₂ of 2.4 that is too damped to count as a plasmon. With such a loss a zero counts only if its width is under a fifth of its energy, and this one's width is 0.34 eV. The lowest zero that is sharp, or has little loss, is the plasmon at 12.78 eV. By axis, the lowest plasmons are: none under 8 eV (a zero at 1.51 eV is too damped) along a, none under 8 eV (a zero at 6.14 eV is too damped) along b and 1.38 eV along c.", "Up to 8 eV, the mean ε₂ of the transitions between bands has local peaks of 10 at 3.7 eV and 7.4 at 5.7 eV. For light polarised along a, the ε₂ of the transitions between bands is already over 1 at 0.3 eV, the lowest energy that is looked at, so no onset is given. But it falls under 1 higher up. Counting only energies below 5 eV, it stays there longest from 1.87 eV, and that stretch ends at 2.20 eV. A clear window, in which it stays under 1 just above the plasmon, is looked for only where the plasmon lies under 5 eV.", "At 633 nm, by axis, ε is 3.5 + 0.79i along a, 7.5 + 3.2i along b and 4.9 + 0.66i along c. Depending on the polarisation, it reflects 10% along a, 24% along b and 14% along c, a contrast of 14 points.", "Between 0.5 and 5 eV, a small sphere of it in water absorbs with its most prominent peak at 1.19 eV, where its cross-section for each volume is 24 μm² per μm³ and ε is −2.7 + 2.4i for the polarisation that absorbs most. By 5 eV that cross-section has risen further, to 40. The sphere's plasmon needs ε₁ near −3.5 and a small ε₂.", "From 0.78 eV to 1.22 eV the crystal is hyperbolic: ε₁ is negative for one polarisation and positive for another, and in both larger in size than ε₂. The loss matters least at 0.96 eV, where ε is −7.6 + 11i along a, 10 + 2.9i along b and −9.5 + 3.9i along c. Its lower end is set by the negative ε₁, and just beyond it ε is −17 + 17i along c. Its upper end is set by the negative ε₁, and just beyond it ε is −2.1 + 2.2i along c."]}, "run_times": {"this_property": ["r²SCAN+rVV10 single point with independent-particle optics (12 atoms, 160 k-points, 40-point k-mesh for the optics, 204 bands, k·p interpolation between the k-points): 76 s on 16 vCPUs (Intel Xeon)."]}}